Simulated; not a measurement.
{"formula": "KFe2S3", "space_group": "Cmcm", "property": "lattice thermal conductivity", "of": {"temperature_K": 300}, "method": {"name": "the phonons' Boltzmann equation with three-phonon, four-phonon and isotope scattering but none by spins, and wave-like tunnelling between branches, on forces from r²SCAN", "program": "The DFT code, phono3py 4.13 and FourPhonon 1.3, with our own scripts for the force constants", "known_error": "In our test of r²SCAN near 300 K on 7 crystals with such strongly damped phonons, it was typically a factor of 1.4 from the measured value, and mostly too low. None of those was a metal or a magnet, or held hydrogen."}, "notes": ["The conductivity is a mean over directions, for the perfect lattice as it is at 0 K, whether or not that survives to this temperature.", "The force constants were fitted to the forces in 58 randomly displaced supercells, with Born charges found by perturbation theory with PBEsol+U, on the crystal as relaxed in that, with a U of 3.5 eV on Fe.", "The strongest bonds set the cubic forces' share, which says little of a loosely held atom.", "The carriers' medians are weighted by the heat that each mode carries, and that of the free path needn't be the product of the other two. These medians follow whichever modes still carry the heat, so more scattering can raise them.", "The carriers' speed along a direction is only its part that way, and the figures that name no direction are of the mean.", "Branches are counted from the lowest at each wavevector.", "The phonons' mesh has 770 wavevectors, and a listed mode's share of the heat is that of all its equivalent wavevectors together. The modes nearest Γ also stand for the longer waves that the mesh misses, so their shares, and those of the lowest frequencies, depend on the mesh. The four-phonon rates are sampled at random, so the lifetime and share of a mode that is scattered mostly that way can be far off.", "Tunnelling between branches is in the conductivity, and is left out of the shares of the heat and of the medians.", "An element's sites are numbered in the order in which the structure lists them.", "The heat capacity and the diffusivity too are the vibrations' alone.", "Wavevectors q are in the reciprocal axes of the conventional cell. After ≡ comes the shortest equivalent one.", "The remaining notes are on the crystal's structure and ground state.", "r²SCAN can choose the wrong magnetic order, or give one to a crystal that really has none."], "caution": "Some of these results are doubtful; see the notes after them.", "structure": {"cell": {"a": 9.016, "b": 11.21, "c": 5.464}, "sites": [["K", "4c", 0, 0.1709, 0.25], ["Fe", "8e", 0.352, 0, 0], ["S", "4c", 0, 0.6157, 0.25], ["S", "8g", 0.2199, 0.8877, 0.25]], "relaxed_in": "r²SCAN", "starting_structure": "a measured one from the Crystallography Open Database"}, "values": {"conductivity_W_per_m_K": 1.1, "conductivity_by_axis_W_per_m_K": {"a": 0.44, "b": 0.3, "c": 2.6}, "isotopically_pure_conductivity_W_per_m_K": 1.1, "conductivity_in_100_nm_grains_W_per_m_K": 1.0, "conductivity_by_axis_within_one_100_nm_grain_W_per_m_K": {"a": 0.39, "b": 0.26, "c": 2.5}, "frequency_below_which_heat_is_carried_in_100_nm_grains_cm-1": {"50%": 91, "90%": 205}, "percent_of_heat_by_the_lowest_three_branches_in_100_nm_grains": 40, "lattice_thermal_diffusivity_mm2_per_s": 0.69, "isochoric_heat_capacity_MJ_per_m3_K": 1.63, "heat_carriers": {"median_free_path_nm": 5.7, "median_speed_km_per_s": 2.3, "median_lifetime_ps": 2.2, "percent_of_heat_capacity_that_carries_half_the_heat": 3.2}, "heat_carriers_along_the_best_direction": {"median_speed_km_per_s": 2.3, "median_lifetime_ps": 1.9, "percent_of_heat_capacity_that_carries_half_the_heat": 3.0}, "heat_carriers_along_the_worst_direction": {"median_speed_km_per_s": 1.3, "median_lifetime_ps": 6.8, "percent_of_heat_capacity_that_carries_half_the_heat": 0.17}, "frequency_below_which_heat_is_carried_cm-1": {"50%": 75, "90%": 197}, "percent_of_heat_by_frequency_cm-1": {"0 to 50": 38, "50 to 100": 20, "100 to 150": 17, "150 to 200": 15, "200 to 250": 2, "250 to 300": 1, "300 to 350": 4, "over 350": 2}, "percent_of_heat_by_branch": {"1": 10, "2": 20, "3": 13, "4": 7, "5": 0, "6": 0, "7 to 36": 50}, "modes_that_carry_the_most_heat": [{"branch": 3, "at": "q = (0, 0, 1/11)", "equivalent_wavevectors": 2, "frequency_cm-1": 28, "speed_km_per_s": 5.0, "lifetime_ps": 8.9, "percent_of_heat": 1.7}, {"branch": 3, "at": "q = (0, 1/5, 1/11)", "equivalent_wavevectors": 4, "frequency_cm-1": 30, "speed_km_per_s": 4.7, "lifetime_ps": 5.3, "percent_of_heat": 1.5}, {"branch": 3, "at": "q = (1/7, 0, 0)", "equivalent_wavevectors": 2, "frequency_cm-1": 18, "speed_km_per_s": 3.3, "lifetime_ps": 20, "percent_of_heat": 1.5}, {"branch": 3, "at": "q = (1/7, 1/5, 1/11)", "equivalent_wavevectors": 8, "frequency_cm-1": 33, "speed_km_per_s": 4.1, "lifetime_ps": 3.1, "percent_of_heat": 1.2}, {"branch": 3, "at": "q = (0, 1/5, 0)", "equivalent_wavevectors": 2, "frequency_cm-1": 17, "speed_km_per_s": 2.8, "lifetime_ps": 17, "percent_of_heat": 1.1}, {"branch": 3, "at": "q = (1/7, 0, 1/11)", "equivalent_wavevectors": 4, "frequency_cm-1": 31, "speed_km_per_s": 4.6, "lifetime_ps": 3.6, "percent_of_heat": 0.9}, {"branch": 2, "at": "q = (1/7, 1/5, 0)", "equivalent_wavevectors": 4, "frequency_cm-1": 13, "speed_km_per_s": 1.6, "lifetime_ps": 27, "percent_of_heat": 0.9}, {"branch": 2, "at": "q = (0, 1/5, 1/11)", "equivalent_wavevectors": 4, "frequency_cm-1": 17, "speed_km_per_s": 2.2, "lifetime_ps": 13, "percent_of_heat": 0.9}], "heat_capacity_weighted_anharmonic_linewidth_percent_of_frequency": 4.8, "that_linewidth_without_four_phonon_scattering_percent": 2.3, "cubic_forces_at_classical_thermal_displacements_percent_of_harmonic": 21, "four_phonon_percent_of_heat_carrying_phonons_scattering": 33, "tunnelling_percent_of_conductivity": 12}, "ground_state": {"method": "r²SCAN", "program": "dft", "energy_above_hull_meV_per_atom": 0, "magnetic_order": "antiferromagnetic"}, "notes_on_the_results": {"notes": ["The forces are those of the antiferromagnetic state that was calculated, at 0 K. Its spins then have less symmetry than the crystal, so the fit averages the force constants over their domains, and misses the harmonic forces by 0.4%. Heat that the spins carry is left out, and so is their scattering of phonons. That scattering would lower the lattice's part, above all where the spins are disordered. In our test at 300 K, MnF₂, MnO and MnTe, and NiO and Fe₂O₃ with a U, came out at 0.7 to 1.4 times their measured conductivities, but Cr₂O₃ at 3.4 times.", "The conductivity would be 63% higher without four-phonon scattering, and 1% lower in the relaxation-time approximation.", "Our own correction for the longest sound waves, which phono3py's mesh samples poorly, gives 5% of the conductivity.", "The grains' walls are taken to scatter every phonon. The conductivity in grains includes 0.14 W/(m K) of tunnelling, which was calculated again with the walls' scattering added to the modes' widths. The values by axis within one grain include tunnelling.", "Tunnelling isn't calculated again for the mean values without four-phonon scattering and with one isotope of each element, but is held at 0.14 W/(m K).", "By the fitted force constants, the lowest optical mode at Γ is 32 cm⁻¹, with 71% of its kinetic energy on S (64% on S2) and 26% on Fe; and the lowest mode of the waves that double the cell, at the zone-boundary point q = (1, 0, 0) ≡ (0, 1, 0), is 26 cm⁻¹, moving the atoms mostly along c, with 50% of its kinetic energy on Fe, 40% on S (25% on S2 and 15% on S1) and 10% on K. Under 40 cm⁻¹ the fit can be off by tens of cm⁻¹, and can hide a weak instability. A mode can be low because its atoms are heavy, so these shares needn't show which atom is held most loosely.", "At 300 K its phonons are strongly damped. Heat then also shifts their frequencies, which is left out, and can change the value by a third or more.", "A separate calculation of its harmonic spectrum, by frozen waves, found no imaginary mode at its own wavevectors.", "The remaining notes are on the crystal's structure and ground state.", "Without a U, the gap in r²SCAN of a compound with moments on an open d shell can be several times too narrow."]}, "run_times": {"this_property": ["Drawing of randomly displaced supercells: 2 s on 4 vCPUs (AMD EPYC).", "r²SCAN single point, 62 runs (spin-polarised): from 21 s (72 atoms, 3 k-points) to 2.2 min (120 atoms, 8 k-points) on 16 vCPUs, summing to 59 min.", "PBEsol+U single point (24 atoms, 24 k-points, spin-polarised): 31 s on 4 vCPUs (AMD EPYC).", "PBEsol+U single point (24 atoms, 80 k-points, spin-polarised): 14 s on 16 vCPUs (AMD EPYC).", "PBEsol+U relaxation (24 atoms, 24 k-points, spin-polarised, 6 steps): 15 s on 16 vCPUs (AMD EPYC).", "PBEsol+U single point with band energies, 3 runs (24 atoms, 80 k-points, spin-polarised): from 16 s (bands at 8 k-points) to 42 s (bands at 56 k-points) on 16 vCPUs (AMD EPYC), summing to 78 s.", "PBEsol+U DFPT permittivity and Born charges with their ground state (24 atoms, 48 k-points, further k-points of its own for the field's response, spin-polarised): 2.0 min on 16 vCPUs (AMD EPYC).", "phono3py and FourPhonon, phonon Boltzmann transport with three-phonon scattering and randomly sampled four-phonon processes, after a fit of force constants to given forces (12 atoms, 770 three-phonon q-points): 4.2 min on 16 vCPUs (AMD EPYC).", "Together these used 18 vCPU-hours."]}}